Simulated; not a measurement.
{"formula": "La3WO7", "space_group": "P2_1/m", "property": "effective masses", "method": {"name": "r²SCAN+U without spin–orbit coupling or phonons, as the bare bands' conductivity masses, averaged over each edge's carriers at 300 K", "program": "The DFT code and BoltzTraP2 26.3.1"}, "notes": ["A carrier's mass is the harmonic mean over directions.", "The distance to the next band is the least at one k-point, among the states within 0.1 eV of the edge.", "Spin–orbit coupling on its heavy atoms can change the masses markedly.", "The moments are held in their order, which a real crystal may have lost at 300 K. Another order, even of nearly the same energy, can halve or double a heavy mass.", "Values are capped at 50 mₑ. A heavier mass is only rough, and the interpolation's noise can make it far too light.", "These masses can depend strongly on the U, and with the same U two codes differed by a quarter in one of our tests. Real carriers in such a crystal may hop as small polarons, which are left out.", "Coordinates of k are in the reciprocal axes of the conventional cell.", "The remaining notes are on the crystal's structure and ground state.", "The gap in r²SCAN+U may be too narrow, but a U on Mo or W can also open a gap in a crystal that is really a metal.", "The magnetic orders were compared without spin–orbit coupling, which is strong on W, and can change which is lowest.", "r²SCAN+U can choose the wrong magnetic order, or give one to a crystal that really has none.", "A U can give moments to a compound with one d electron that really has none, as it does the metal SrVO₃, and VO₂, whose ions really pair.", "With a U, an order of the d orbitals can distort a crystal far more than it really does."], "caution": "Some of these results are doubtful; see the notes after them.", "values": {"electron_mass_mₑ": 2.2, "electron_masses_by_direction_mₑ": {"along b": 1.1, "along a": 2.4, "normal to the ab plane": 38}, "electron_density_of_states_mass_mₑ": 3.2, "effective_density_of_conduction_states_at_300_K_per_cm3": 1.4e+20, "conduction_bottom_at": "Γ", "distance_to_the_next_conduction_band_of_its_spin_eV": 0.24, "hole_mass_mₑ": 3.7, "hole_masses_by_direction_mₑ": {"along b": 1.6, "along c": 5.4, "normal to the bc plane": "over 50"}, "hole_density_of_states_mass_mₑ": 6.2, "effective_density_of_valence_states_at_300_K_per_cm3": 3.9e+20, "valence_top_at": "zone-boundary point k = (0, 0.5, 0)", "distance_to_the_next_valence_band_of_its_spin_eV": 1.99}, "structure": {"cell": {"a": 6.674, "b": 7.773, "c": 6.779, "beta": 111.59}, "sites": [["La", "2a", 0, 0, 0], ["La", "2e", 0.0828, 0.25, 0.5278], ["La", "2e", 0.5269, 0.25, 0.0772], ["W", "2d", 0.5, 0, 0.5], ["O", "2e", 0.1501, 0.25, 0.8885], ["O", "2e", 0.4281, 0.25, 0.4345], ["O", "2e", 0.9023, 0.25, 0.1631], ["O", "4f", 0.2007, 0.538, 0.4503], ["O", "4f", 0.4269, 0.5329, 0.1839]], "relaxed_in": "r²SCAN+U (U = 3 eV on W)", "starting_structure": "a calculated one from the Alexandria database"}, "ground_state": {"method": "r²SCAN+U", "program": "dft", "energy_above_hull_meV_per_atom": 10, "magnetic_order": "antiferromagnetic"}, "notes_on_the_results": {"notes": ["Holes, whose edge lies at the zone-boundary point k = (0, 0.5, 0): 1.62 mₑ along b, 5.39 along c and 140 normal to the bc plane, with a harmonic mean of 3.71. Their density-of-states mass, with all bands and valleys, is 6.25 mₑ. At the edge's own wavevector, the next band of its spin lies 2.46 eV lower. Among the states within 0.1 eV of the edge, that vertical distance falls to about 1.99 eV.", "The remaining notes are on the crystal's structure and ground state.", "The crystal's relaxation began in space group Cmcm with 22 atoms in the primitive cell, and didn't keep that symmetry.", "The lowest calculated mixture of competing phases rests on the fitted energy of W, with which that metal's compounds are usually off by 0.1 eV for each of its atoms, and seldom by over 0.3. Alloys and other metal-rich compounds of W are left out in r²SCAN+U, and one of them might lower the mixture."], "on_the_method": {"known_error": "We have no test on magnets or on bands as narrow as its holes', whose masses depend strongly on the functional and the U, and whose real carriers often hop as small polarons."}}, "run_times": {"this_property": ["r²SCAN+U single point with band energies, 6 runs (22 atoms, 120 k-points, spin-polarised): from 23 s (bands at 1 k-point) to 81 s (bands at 320 k-points) on 16 vCPUs (AMD EPYC), summing to 5.7 min.", "BoltzTraP2, band interpolation and Boltzmann transport (22 atoms, 6 bands, 610 irreducible k-points): 7 s on 4 vCPUs (Intel Xeon).", "Together these used 92 vCPU-minutes."]}}